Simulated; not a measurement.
{"formula": "FeTa2O6", "space_group": "P4_2/mnm", "property": "effective masses", "method": {"name": "r²SCAN+U without spin–orbit coupling or phonons, as the bare bands' conductivity masses, averaged over each edge's carriers at 300 K", "program": "The DFT code and BoltzTraP2 26.3.1"}, "notes": ["A carrier's mass is the harmonic mean over directions.", "The distance to the next band is the least at one k-point, among the states within 0.1 eV of the edge.", "The masses are averaged over magnetic domains.", "Spin–orbit coupling on its heavy atoms can change the masses markedly.", "The moments are held in their order, which a real crystal may have lost at 300 K. Another order, even of nearly the same energy, can halve or double a heavy mass.", "Values are capped at 50 mₑ. A heavier mass is only rough, and the interpolation's noise can make it far too light.", "These masses can depend strongly on the U, and with the same U two codes differed by a quarter in one of our tests. Real carriers in such a crystal may hop as small polarons, which are left out.", "The remaining notes are on the crystal's structure and ground state.", "In our tests on oxides, the gap in r²SCAN with a U missed measured ones by 0.5 eV on average, and was about as often too wide as too narrow.", "r²SCAN+U can choose the wrong magnetic order, or give one to a crystal that really has none."], "caution": "Some of these results are doubtful; see the notes after them.", "structure": {"cell": {"a": 4.77, "c": 9.203}, "sites": [["Fe", "2a", 0, 0, 0], ["Ta", "4e", 0, 0, 0.3307], ["O", "4f", 0.3116, 0.3116, 0], ["O", "8j", 0.2932, 0.2932, 0.32]], "relaxed_in": "r²SCAN+U (U = 2.5 eV on Fe)", "starting_structure": "a measured one from the Crystallography Open Database"}, "values": {"electron_mass_mₑ": 1.8, "electron_masses_by_direction_mₑ": {"in the ab plane": 2.8, "along c": 1.1}, "electron_density_of_states_mass_mₑ": 2.1, "effective_density_of_conduction_states_at_300_K_per_cm3": 7.4e+19, "distance_to_the_next_conduction_band_of_its_spin_eV": 0.06, "hole_mass_mₑ": 22, "hole_masses_by_direction_mₑ": {"in the ab plane": "over 50", "along c": 7.8}, "hole_density_of_states_mass_mₑ": 28, "effective_density_of_valence_states_at_300_K_per_cm3": 3.7e+21, "distance_to_the_next_valence_band_of_its_spin_eV": 0.0}, "ground_state": {"method": "r²SCAN+U", "program": "dft", "energy_above_hull_meV_per_atom": 0, "magnetic_order": "antiferromagnetic"}, "notes_on_the_results": {"notes": ["Holes: 300 mₑ in the ab plane and 7.79 along c, with a harmonic mean of 22.2. Their density-of-states mass, with all bands and valleys, is 27.9 mₑ. Two bands of one spin meet at the edge.", "The magnetic cell is twice as large as the crystal's primitive cell. That folds the bands, so the next band can be the same one, brought from another wavevector."], "on_the_method": {"known_error": "We have no test on magnets or on bands as narrow as its holes', whose masses depend strongly on the functional and the U, and whose real carriers often hop as small polarons."}}, "run_times": {"this_property": ["r²SCAN+U single point with band energies, 6 runs (36 atoms, 96 k-points, spin-polarised): from 49 s (bands at 1 k-point) to 6.2 min (bands at 320 k-points) on 16 vCPUs (AMD EPYC), summing to 23 min.", "BoltzTraP2, band interpolation and Boltzmann transport (36 atoms, 16 bands, 458 irreducible k-points): 6 s on 4 vCPUs (AMD EPYC).", "Together these used 6.2 vCPU-hours."]}}